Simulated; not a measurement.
{"formula": "CaIn4", "space_group": "Imma", "property": "optical response and colour of a metal", "method": {"name": "r²SCAN", "program": "dft", "known_error": "In our tests on 21 metals, its reflectance near 633 nm missed the measured one by 4 percentage points in the median, but by 19 to 28 in copper, TiN and AuAl₂, and in an earlier test by 38 in VN."}, "notes": ["The spectrum is that of independent particles, without local fields or spin–orbit coupling. The free electrons' damping isn't calculated, but taken as 0.1 eV. The transitions between bands are smeared by 0.1 eV, and their lifetimes, which would smooth peaks and dips, are left out.", "A reflectance is a flat surface's at normal incidence, and the colour is that of its mirror reflection in daylight. They and ε are means over polarisations. The film is free-standing and has that mean ε, and the sunlight is AM1.5G. The sphere is far smaller than the wavelength, and a value for a range is a mean over photon energy.", "The lowest plasmon is taken as the first energy at which ε₁ rises through zero with an ε₂ under 2, or under 5 if that zero is sharp. The strongest peak of energy loss can lie far higher. Over 8 eV ε₁ often grazes zero, so the plasmon can be many eV wide, and another zero could have counted. Its energy hasn't been tested against measurement."], "caution": "The crystal's structure or ground state is in some doubt; see the notes after the results.", "values": {"unscreened_plasma_energy_of_free_electrons_eV": 5.91, "least_unscreened_plasma_energy_over_polarisations_eV": 5.55, "polarisation_of_plasmon_and_onset": "along b", "lowest_plasmon_eV": 11.3, "interband_onset_eV": null, "reflectance_percent": {"450 nm": 78, "550 nm": 80, "633 nm": 82, "650 nm": 82}, "permittivity_at_633_nm": {"ε1": -28, "ε2": 17}, "interband_ε2": {"0.5 eV": 159, "0.75 eV": 88, "1 eV": 57, "1.25 eV": 47, "1.5 eV": 31, "2 eV": 16, "3 eV": 7.3, "5 eV": 3.2}, "plasmonic_quality_−ε1/ε2_at_633_nm": 1.6, "colour_CIELAB": {"L*": 92, "a*": 0, "b*": 2, "C*": 2}, "sunlight_absorbed_by_an_opaque_piece_percent": 18, "daylight_through_a_10_nm_film_percent": 20, "width_of_hyperbolic_range_eV": 0.0, "absorption_of_a_small_sphere_in_water_um2_per_um3": {"400 to 700 nm": 9.8, "700 to 1350 nm": 1.8}, "mean_interband_ε2_from_800_to_2500_nm": 69}, "structure": {"cell": {"a": 4.955, "b": 6.664, "c": 15.763}, "sites": [["Ca", "4e", 0, 0.25, 0.3944], ["In", "4a", 0, 0, 0], ["In", "4e", 0, 0.25, 0.6063], ["In", "8h", 0, 0.009, 0.8023]], "relaxed_in": "r²SCAN", "starting_structure": "a calculated one from the Alexandria database"}, "ground_state": {"method": "r²SCAN", "program": "dft", "energy_above_hull_meV_per_atom": 41, "magnetic_order": "none"}, "notes_on_the_results": {"notes": ["The free electrons' plasma energy is 5.91 eV (5.8 along a, 6.4 along b and 5.5 along c). The plasmon is given for light polarised along b, where the crystal conducts best. With the transitions between bands, the lowest plasmon lies at 11.30 eV, where that polarisation's ε₁ rises through zero and ε₂, with the free electrons' part, is 0.18.", "For light polarised along b, the ε₂ of the transitions between bands is already over 1 at 0.3 eV, the lowest energy that is looked at, so no onset is given. A clear window, in which it stays under 1 just above the plasmon, is looked for only where the plasmon lies under 5 eV.", "At 633 nm, depending on the polarisation, it reflects 84% along a, 79% along b and 84% along c, a contrast of 5 points.", "The absorption of a small sphere of it in water has no strong, clear peak between 0.5 and 5 eV, but rises to 130 μm² per μm³ by 5 eV. The sphere's plasmon needs ε₁ near −3.5 and a small ε₂.", "The remaining notes are on the crystal's structure and ground state.", "Another structure of this formula, one built by analogy with a form of EuIn₄, in space group C2/m, lies 26 meV per atom below the crystal."]}, "run_times": {"this_property": ["r²SCAN single point with independent-particle optics (10 atoms, 240 k-points, 120-point k-mesh for the optics, 146 bands, k·p interpolation between the k-points): 1.9 min on 4 vCPUs (AMD EPYC)."]}}